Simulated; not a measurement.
{"formula": "LiBaPuTe3", "space_group": "Cmcm", "property": "magnetic ordering temperature, exchange couplings and magnons", "method": {"name": "r²SCAN+rVV10 fit to collinear orders' energies, with a classical Monte Carlo", "program": "The DFT code and UppASD 6.0.2", "known_error": "Our tests had too few crystals with such spins to give its error."}, "notes": ["These values belong to the calculated collinear order, which may well not be the real one, and another order would have others.", "The couplings are from the energies of collinear orders, with the relaxed crystal held. 12 runs were made, in cells of up to 24 atoms. The k-meshes have 32 to 81 points.", "The Curie–Weiss temperature is much rougher than an ordering temperature, and can have the wrong sign where couplings compete.", "With the same couplings, quantum spins S would have mean-field and Curie–Weiss temperatures (S + 1)/S times as large as these classical ones.", "The remaining notes are on the crystal's structure and ground state.", "A partly filled 5f shell has several states in r²SCAN, and a calculation can end in one that is up to 0.1 eV per atom above the lowest, with another gap and another ranking of the magnetic orders.", "With moments on an open 5f shell, the gap in r²SCAN+rVV10 was typically one to two thirds of HSE06's in our tests, both without spin–orbit coupling, which may narrow them.", "With spin–orbit coupling a gap in r²SCAN+rVV10 is usually too narrow, so it needn't be nearer the real one than the gap without.", "r²SCAN+rVV10 can choose the wrong magnetic order, or give one to a crystal that really has none."], "caution": "Some of these results are doubtful; see the notes after them.", "structure": {"cell": {"a": 4.623, "b": 14.78, "c": 11.613}, "sites": [["Li", "4c", 0, 0.4739, 0.25], ["Ba", "4c", 0, 0.7506, 0.25], ["Pu", "4a", 0, 0, 0], ["Te", "4c", 0, 0.0752, 0.25], ["Te", "8f", 0, 0.3622, 0.0604]], "relaxed_in": "r²SCAN+rVV10", "starting_structure": "a calculated one from the Open Quantum Materials Database"}, "values": {"neel_temperature_K": null}, "ground_state": {"method": "r²SCAN+rVV10", "program": "dft", "energy_above_hull_meV_per_atom": 0, "magnetic_order": "antiferromagnetic"}, "notes_on_the_results": {"notes": ["The fit is too poor for any of the figures below to be given as a value. Such a misfit comes from couplings of more than two spins, from orbitals that are filled differently in different orders, or from longer couplings than could be fitted.", "They are fitted to E = −Σ J e·e over pairs of unit vectors, so a positive J favours parallel spins. There are 4 couplings, out to 7.7 Å, which take in those of longer bonds. Of the couplings, 1 is too small to tell from none, and taken as none. The model lacks a coupling between spins two steps apart along a row of neighbours, at 9.2 Å, which no order in a merely doubled cell can show. The fit misses the energies by 2.0 meV per spin, where those energies span 14 meV per spin. The spins are Pu 5.0 μB, by the orders' net moments. Spin–orbit coupling is left out, and the functional describes the f moments of Pu badly, so what follows may be far from the truth.", "The chief couplings in meV, each with the first atom's number of such neighbours and how their spins lie: Pu–Pu +2.24 (2 at 4.62 Å, opposed), −3.04 (2 at 5.81 Å, opposed), −1.61 (4 at 7.42 Å, parallel).", "All of one atom's couplings add up to: Pu −4.83 meV. In such a sum each counts as positive where it favours this order. In the model, parallel spins lie 1.6 meV per spin above this order, with the structure held.", "Cooled in UppASD, the model ends in a spiral or canted state, 11 meV per spin below this order. In that state the Pu–Pu pairs at 4.62 Å that are opposed in this order have a mean cosine of +1.00, and the Pu–Pu pairs at 7.42 Å that are parallel in this order have a mean cosine of −1.00.", "In a classical Monte Carlo (UppASD) the cooled state orders at 33 K, against 66 K in mean field. That state isn't the collinear order that was calculated. In one direction its order has next to no stiffness, since its layers or chains are hardly coupled or since couplings cancel, and a lone layer or chain of such spins never quite orders. So the Monte Carlo's figure is only an estimate: the temperature at which the order spreads across the finite sample that was simulated, or across one of its layers. Whether and where the real crystal orders would depend on its anisotropy and on quantum fluctuations, which are left out. The Curie–Weiss temperature is −31 K for these classical spins.", "The remaining notes are on the crystal's structure and ground state.", "The ground state's moments on plutonium are the spins alone, without the orbital moments that spin–orbit coupling brings. The real moments on plutonium, and their order, may be quite different, or they may vanish.", "In rougher runs, whose k-points may differ, another magnetic order lies only 3.8 meV per Pu above the one that is given, and has a gap in r²SCAN+rVV10 that is about 0.3 eV narrower.", "The ground state's band edges weren't searched for again with spin–orbit coupling, so its gap with that may be too wide."]}, "run_times": {"this_property": ["r²SCAN+rVV10 single point, 12 runs (spin-polarised): from 71 s (12 atoms, 81 k-points) to 15 min (24 atoms, 32 k-points) on 16 vCPUs, summing to 72 min.", "UppASD, classical Heisenberg Monte Carlo temperature scan with the model's ground state (4 spins and 16 couplings per cell, supercells of some thousands of spins): 87 s on 16 vCPUs (AMD EPYC).", "Together these used 20 vCPU-hours."]}}